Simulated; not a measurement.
{"formula": "Fr2AgF8", "space_group": "I4/mmm", "property": "electric field gradients and quadrupole couplings", "method": {"name": "r²SCAN", "program": "dft", "known_error": "In our tests on 74 crystals, none a known magnet or with a U, 83 quadrupole couplings lay typically 10% from the measured ones, but small ones can be far off, and in four salts with nearly degenerate d orbitals Fe's Mössbauer splittings were mostly 1.6 to 3 times too large."}, "notes": ["The gradients are for atoms at rest. Vzz is the tensor's principal value of largest size. A site's number counts its element's sites in the structure's order.", "We haven't compared a gradient at Fr with measurement, so the known error doesn't cover it.", "The gradients are those of the magnetic state, whose order, uneven filling of the orbitals or slight distortion can give a site a gradient or an asymmetry that the structure's symmetry forbids. Where it makes a site's atoms differ, the largest is given.", "The values leave out spin–orbit coupling.", "The remaining notes are on the crystal's structure and ground state.", "Nearly all the compounds of Fr from which the hull is built are copies of like elements' compounds, so a missing competing phase is likelier than usual.", "r²SCAN can choose the wrong magnetic order, or give one to a crystal that really has none."], "caution": "The crystal's structure or ground state is in some doubt; see the notes after the results.", "structure": {"cell": {"a": 6.499, "c": 10.079}, "sites": [["Fr", "4d", 0, 0.5, 0.25], ["Ag", "2a", 0, 0, 0], ["F", "4e", 0, 0, 0.2068], ["F", "4e", 0, 0, 0.4285], ["F", "8h", 0.209, 0.209, 0]], "relaxed_in": "r²SCAN", "starting_structure": "a guess, made by putting other elements into another crystal's structure, with its cell estimated from like compounds, by learned potentials and a fit to DFT's volumes"}, "values": {"sites": {"Fr": {"Vzz_1e21_V_per_m2": 1.23, "asymmetry": 0.01}, "Ag": {"Vzz_1e21_V_per_m2": -16.1, "asymmetry": 0.0, "Vzz_axis": "along c (towards a neighbouring F)"}, "F1": {"Vzz_1e21_V_per_m2": 17.5, "asymmetry": 0.0}, "F2": {"Vzz_1e21_V_per_m2": 59.4, "asymmetry": 0.0}, "F3": {"Vzz_1e21_V_per_m2": 23.8, "asymmetry": 0.01}}}, "ground_state": {"method": "r²SCAN", "program": "dft", "energy_above_hull_meV_per_atom": 0, "magnetic_order": "antiferromagnetic"}, "notes_on_the_results": {"notes": ["By Löwdin's projections, Ag's d orbitals hold 8.78 electrons, and dxy + dx²−y² − (dxz + dyz)/2 − dz² is −0.40, with z along the axis of Vzz. These counts move charge from anions to cations, so they compare only between sites with like neighbours, and to about 0.03 electron. A positive imbalance makes Vzz more positive, but uneven p orbitals, which aren't counted, often outweigh it.", "The remaining notes are on the crystal's structure and ground state.", "The crystal's relaxation began in space group C2/m with 11 atoms in the primitive cell, and ended within 0.03 Å of the higher symmetry of space group I4/mmm.", "Without a U, the gap in r²SCAN of a compound with moments on an open d shell can be several times too narrow."]}, "run_times": {"this_property": ["r²SCAN single point with electric field gradients (22 atoms, 108 k-points, spin-polarised): 62 s on 16 vCPUs (Intel Xeon).", "r²SCAN single point (22 atoms, 108 k-points, spin-polarised): 98 s on 16 vCPUs (Intel Xeon).", "Together these used 43 vCPU-minutes."]}}